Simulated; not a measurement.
{"formula": "KNaTeO3·3H2O", "space_group": "P31c", "property": "spontaneous polarisation and its reversal", "method": {"name": "r²SCAN, by the Berry phase along a path from a relaxed non-polar structure, at 0 K", "program": "The DFT code, with our own scripts for that structure, the path, the branch and the barrier", "known_error": "No measurement tests this route's polarisation, but those of 22 ferroelectric phases were typically 28% from the measured ones in our tests."}, "notes": ["The polarisation by this route is the change from the reference, a non-polar structure halfway to the reversed crystal, on the one branch that the Berry phase follows over 11 points of a path from there to the crystal, which are interpolated and not relaxed. It is the charge that this route carries, and one that moves other atoms, or turns whole molecules, can give another size or the opposite sign.", "Protons move on this route. One that turns whole molecules or groups right over isn't tried, and may be far easier, with a polarisation of another size or the opposite sign.", "The reference was relaxed with its symmetry held, and is given with its own axes, origin and order of sites.", "The ideal field comes from the path's steepest slope of the energy against the polarisation, with the whole crystal turning over at once. Real crystals switch at far lower fields, by moving the walls between domains, if they don't break down first.", "Of six far references that were found, DFT was given only the one that a learned potential, PET-OMat, chose after relaxing each itself. No value here is the potential's.", "References were sought only in the crystal's primitive cell. An antipolar order that needs a larger cell wasn't tried, and could lie far lower, even below the crystal.", "The values leave out spin–orbit coupling.", "The remaining notes are on the crystal's structure and ground state.", "The gap in r²SCAN is typically 20 to 30% too narrow, by our tests."], "caution": "Some of these results are doubtful; see the notes after them.", "values": {"spontaneous_polarisation_μC_per_cm2": null, "switching_barrier_upper_bound_meV_per_atom": 470, "polar_well_depth_upper_bound_meV_per_atom": 114, "ideal_switching_field_upper_bound_MV_per_cm": 479, "polarisation_by_this_route_μC_per_cm2": 85.9, "its_components_along_the_axes_μC_per_cm2": {"c": 85.9}, "quanta_between_branches_μC_per_cm2": {"c": 43.6}, "shifts_along_the_polarisation_Å": {"K": 0.75, "Na": 0.12, "H1": 0.68, "H2": -0.02, "Te": 0.48, "O1": -0.18, "O2": 0.18}, "reference_band_gap_eV": 2.85, "reference_energy_above_the_crystal_meV_per_atom": 114, "reference_structure": {"space_group": "P-31c", "cell": {"a": 6.436, "c": 9.048}, "sites": [["K", "2c", "1/3", "2/3", 0.25], ["Na", "2d", "2/3", "1/3", 0.25], ["H", "12i", 0.0628, 0.312, 0.0345], ["Te", "2a", 0, 0, 0.25], ["O", "12i", 0.0455, 0.31, 0.6194]]}}, "structure": {"cell": {"a": 6.518, "c": 8.863}, "sites": [["K", "2b", "1/3", "2/3", 0], ["Na", "2b", "1/3", "2/3", 0.4283], ["H", "6c", 0.0232, 0.4319, 0.707], ["H", "6c", 0.0565, 0.6829, 0.6971], ["Te", "2a", 0, 0, 0.4694], ["O", "6c", 0.0049, 0.5491, 0.2648], ["O", "6c", 0.0937, 0.2888, 0.5657]], "relaxed_in": "r²SCAN", "starting_structure": "a measured one from the Crystallography Open Database"}, "ground_state": {"method": "r²SCAN", "program": "dft", "energy_above_hull_meV_per_atom": 0, "magnetic_order": "none"}, "notes_on_the_results": {"notes": ["The polarisation is given as this route's and not as the crystal's, since a path with a barrier of over 300 meV per atom doesn't show that a field could reverse the crystal.", "The shifts of the crystal's sites run from the reference to the crystal, and are measured from the mean of the O atoms. The largest shift in any direction is 1.23 Å, of H.", "The path has a hump, 32% of the way from the crystal to the reference. It may be far smaller or absent on a better path, and another route could be easier. Without the hump, the barrier would be the reference's own height.", "The path has a gap at every point that was calculated.", "The search went on to far references, which take a large shear, or a shift of over 1.2 Å for some atom or 0.56 Å as a root mean square. Their paths' values are printed only for comparison, since a real crystal may well not switch by so long a route.", "A far one, in space group C2/c, lies 148 meV per atom above the crystal. Its unrelaxed path's barrier is 518 meV per atom, and it carries 42.3 μC/cm²."]}, "run_times": {"this_property": ["r²SCAN relaxation, 6 runs (30 atoms): from 4 s (36 k-points, 2 steps) to 18 s (48 k-points, 11 steps) on 16 vCPUs, summing to 56 s.", "r²SCAN relaxation, 2 runs (30 atoms, 24 k-points): 22 s (11 steps) and 61 s (12 steps) on 4 vCPUs (AMD EPYC).", "r²SCAN single point (30 atoms, 150 k-points): 24 s on 4 vCPUs (Intel Xeon).", "r²SCAN single point, 2 runs (30 atoms): 8 s (150 k-points) and 12 s (135 k-points) on 16 vCPUs (Intel Xeon).", "r²SCAN single point with band energies, 5 runs (30 atoms, 24 k-points): from 6 s (bands at 51 k-points) to 16 s (bands at 86 k-points) on 16 vCPUs, summing to 50 s.", "r²SCAN single point with band energies (30 atoms, 24 k-points, bands at 12 k-points): 25 s on 4 vCPUs (AMD EPYC).", "r²SCAN single point with Berry-phase polarisation, 24 runs (30 atoms, 48 k-points): 7 to 36 s each on 4 vCPUs (AMD EPYC), summing to 8.1 min.", "The learned potential PET-OMat, screening of polarisation-switching paths (30 atoms, 6 paths): 74 s on 4 vCPUs (Intel Xeon).", "Together these used 80 vCPU-minutes."]}}